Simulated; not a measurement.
{"formula": "Y2Ti2O7", "space_group": "Fd-3m", "property": "relaxed structure and ground state", "method": {"name": "PBE0", "program": "dft", "in_general": "The crystal is relaxed with density functional theory in a plane-wave PAW code, using PBE0, a hybrid functional with a quarter of exact exchange, with spin. DFT starts from a learned potential's guess (PET-MAD or PET-OMat) where that lies near the starting structure, and from the starting structure too where the guess goes far. A few collinear magnetic orders are tried wherever a moment survives, and the relaxation keeps the starting symmetry unless such an order lowers it. All this is at 0 K, for perfectly ordered crystals, without zero-point energy, spin–orbit coupling, a Hubbard U or long-range dispersion forces. Here r²SCAN relaxes each crystal first and searches its magnetic orders. PBE0 then relaxes it again on a coarser k-mesh, and its energy is corrected to the usual mesh by the change that r²SCAN shows between the two. In HSE06, where we tested it, that leaves an error of about 2 meV per atom in an insulator, and up to 20 in a metal. Where both functionals give a crystal no moments and a gap of over 0.15 eV, and r²SCAN shows that the coarser mesh displaces its structure, that is corrected in the same way."}, "structure": {"origin_choice": 2, "cell": {"a": 10.065}, "sites": [["Y", "16c", 0, 0, 0], ["Ti", "16d", 0.5, 0.5, 0.5], ["O", "8a", 0.125, 0.125, 0.125], ["O", "48f", 0.4208, 0.125, 0.125]], "relaxed_in": "PBE0", "starting_structure": "a measured one from the Crystallography Open Database", "before_relaxation": {"space_group": "Fd-3m", "origin_choice": 2, "cell": {"a": 10.099}, "sites": [["Y", "16c", 0, 0, 0], ["Ti", "16d", 0.5, 0.5, 0.5], ["O", "8a", 0.125, 0.125, 0.125], ["O", "48f", 0.4247, 0.125, 0.125]]}}, "values": {"volume_Å3_per_atom": 11.59, "density_g_per_cm3": 5.02, "band_gap_eV": 5.3, "least_direct_gap_eV": 5.3, "magnetic_order": "none"}, "measured": ["Measured at 293 K: a = 10.099 Å (Chtoun et al., European Journal of Solid State and Inorganic Chemistry 34, 553, 1997; COD 4030878). The relaxed volume is 1.0% smaller. In the measured cell, the relaxed fractional coordinates put every atom within 0.04 Å of its measured place."], "notes_on_the_results": {"notes": ["Relaxed Y₂Ti₂O₇: space group Fd-3m, 22 atoms in the primitive cell, 11.59 Å³ per atom, 5.02 g/cm³", "Neighbours: Y has 8 O (2 at 2.18 and 6 at 2.47 Å, the nearest two 180° apart). Ti has 6 O at 1.95 Å [TiO₆ octahedron, angles 84 to 96°]. O1 has 4 Y at 2.18 Å. O2 has 2 Ti at 1.95 Å (132° apart) and 2 Y at 2.47 Å. The shortest Y–Y distance is 3.56 Å, Y–Ti 3.56 Å and Ti–Ti 3.56 Å.", "Formation energy: −3.522 eV per atom, from hcp Y (space group P6_3/mmc, ferromagnetic in the lowest state that our search found in PBE0, unlike the real metal), ω-Ti (space group P6/mmm; PBE0 puts this form 12 meV per atom lower than hcp Ti) and O₂ molecules.", "Magnetism: no moments.", "r²SCAN had relaxed the crystal to 11.69 Å³ per atom.", "Band gap (PBE0): 5.30 eV, direct, at Γ. The valence bands are as high at X, to within 0.01 eV. On this structure r²SCAN's gap is 3.33 eV, and its least direct gap is 3.35 eV."]}, "run_times": {"this_calculation": ["r²SCAN single point, 4 runs (22 atoms): from 5 s (16 k-points) to 34 s (4×4×4 k-mesh, spin-polarised) on 4 vCPUs, summing to 65 s.", "r²SCAN relaxation (22 atoms, 4×4×4 k-mesh, 4 steps): 37 s on 4 vCPUs (Intel Xeon).", "PBE0 relaxation (22 atoms, 16 k-points, 4 steps): 39 s on 16 vCPUs (AMD EPYC).", "r²SCAN single point with band energies, 2 runs (22 atoms, 4×4×4 k-mesh): 12 s (bands at 20 k-points) and 12 s (bands at 5 k-points) on 4 vCPUs.", "PBE0 single point with band energies (22 atoms, 3×3×3 k-mesh, bands at 3 k-points): 51 s on 16 vCPUs (Intel Xeon).", "Together these used 32 vCPU-minutes."]}}